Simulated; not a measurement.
{"material": "amorphous SiO₂/largely crystalline HfO₂ with an oxide layer of 50% Mo and 50% Zr", "family": "dipole layers between amorphous silica and largely crystalline hafnia", "design": {"dopant": "Zr", "codopant": "Mo", "share": 50}, "added_cations_1e14_per_cm2": {"Mo": 3.63, "Zr": 3.63}, "method": "Learned potentials made this structure. NEP89 quenched the two films, and PET-MAD relaxed them, and then, with every mass set to 25 u, melted the middle of the stack at 5000 K, held it at 3200 K for 4.5 ps, cooled it to 1400 K in 9 ps and then to 100 K, and relaxed it. r²SCAN at 500 eV (PAW, Γ point, dipole correction) then relaxed it for up to 12 steps, towards 0.12 eV/Å. Atoms tagged 0 stayed where the potentials put them, and those tagged 2 moved as one body. The undoped stacks' and crystalline oxides' values were calculated beforehand in the DFT code, with the same PAW files. A threshold shift is the vacuum step of a blank, which is the same stack with a layer of HfO₂, less this stack's.", "check_against_measurements": "This method missed its check: for six elements, differences between mean shifts were 0.32 V off, where 0.25 was allowed and predicting no change gives 0.44. That supports a large change's direction, and not its size. The other quantities are unchecked. No measured shift was compared for Mo. No measured shift was compared for Zr.", "limits": "There is no silicon channel, gate metal or fixed charge, and the layer was put at the interface by hand. The potentials have no explicit long-range electrostatics. PET-MAD's energies favour large dipoles more than r²SCAN's do, so it probably exaggerates differences between layers. The slab's free faces can set its gap. The melt's height is fixed by an assumed volume for each oxide, which the added thickness mostly repeats.", "note": "This is one small glass. Its step scatters from glass to glass by 0.6 to 1.2 V, depending on the layer, so only the mean of many is a prediction. A state's shares are as the DFT code divides it among the atoms, and another division would give other shares.", "zero_of_the_shifts": "The blank only adds HfO₂ to HfO₂, which should shift nothing, yet its vacuum step lies 0.26 ± 0.05 V from that of the stack with no layer, for an unknown cause. So the zero of these shifts is unsure by about that much, and those from the blank were mostly more negative than the measured ones. This layer's mean shift is negative from the blank and positive from the stack with no layer, so the calculation doesn't show which way it moves a threshold.", "threshold_shift_of_all_cells_V": {"mean": -0.153, "standard_error": 0.071, "cells": 123, "mean_from_the_stack_with_no_layer": 0.115}, "r2SCAN": {"vacuum_step_hafnia_less_silica_eV": -0.791, "slab_gap_eV": 2.571, "highest_filled_state_shares": {"O": 0.95, "Si": 0.0, "Hf": 0.05, "Zr": 0.0, "Mo": 0.0}, "lowest_empty_state_shares": {"O": 0.38, "Si": 0.0, "Hf": 0.02, "Zr": 0.03, "Mo": 0.58}, "threshold_shift_V": -1.03, "largest_force_left_eV_per_angstrom": 0.083, "dopants": {"Mo": {"effective_coordination_number": 4.07, "oxygen_bond_angstrom": 1.812, "share_of_its_oxygens_on_Si": 0.0, "share_of_its_oxygens_on_Hf": 0.35}, "Zr": {"effective_coordination_number": 5.55, "oxygen_bond_angstrom": 2.089, "share_of_its_oxygens_on_Si": 0.14, "share_of_its_oxygens_on_Hf": 0.57}}, "Si_O_Si_bridges": 46, "oxygens_on_one_Si": 4, "O_O_bonds": 0}, "structure_from_the_learned_potentials": {"cell_angstrom": [10.5, 10.5, 30.0], "elements": "O O Si O O O O O O Si Si Si Si O O Si O Si O O O Si Si O O Si O O Si O O O O Si O Si Si O O Si O O O O O O O O Si O O O Si O O O O Si Si Si Si O Si Si O O O O O Si O O Hf O O Hf O Hf Hf O O O Hf Hf O O Hf O Hf O Hf O O O Hf O Hf O O O O O Hf O O O O O O O O O O O O O O O O Hf O O Hf Hf O O O Hf O O Hf Hf O O O Hf O O Hf Hf O Hf Hf Hf O O O O Zr Mo O Zr O Mo O O O O O O O Mo O O O O O O Zr Zr O Mo", "tags": "1100100101001000111011101110101010011110011010010110010101100001001110102121212121212111222222121111122122221112111121111112112222112222122121221111111111111111111111111111", "positions_angstrom": [[1.228, 2.493, 13.165], [4.351, 8.525, 9.957], [0.344, 5.976, 6.209], [9.718, 9.804, 5.398], [3.073, 1.946, 8.664], [4.152, 6.838, 7.896], [7.251, 0.693, 5.282], [7.487, 4.313, 11.234], [0.529, 8.757, 7.517], [7.125, 0.19, 11.256], [0.458, 9.596, 8.889], [3.5, 6.407, 6.469], [3.818, 5.16, 10.924], [6.832, 5.11, 6.759], [0.654, 3.058, 7.941], [5.507, 4.121, 6.628], [6.805, 10.306, 9.738], [8.979, 8.391, 11.027], [7.663, 5.658, 9.048], [6.113, 8.684, 7.902], [0.832, 0.003, 12.699], [4.213, 2.998, 9.196], [7.102, 5.75, 10.56], [4.323, 5.068, 6.012], [10.377, 8.178, 11.869], [1.136, 9.217, 11.775], [3.135, 4.139, 12.062], [5.189, 3.599, 8.136], [1.434, 2.018, 8.944], [5.562, 2.706, 5.756], [5.436, 5.649, 10.778], [8.28, 10.356, 7.485], [5.739, 0.213, 12.11], [6.818, 10.139, 8.169], [4.544, 0.043, 5.366], [2.301, 2.709, 11.951], [4.97, 1.441, 12.844], [4.785, 7.775, 12.642], [9.533, 8.975, 9.58], [5.759, 1.071, 5.919], [3.595, 9.379, 7.516], [3.033, 6.546, 11.022], [5.333, 2.608, 10.325], [9.48, 6.137, 7.139], [3.473, 1.58, 12.207], [8.721, 3.647, 7.49], [3.735, 7.748, 5.507], [1.462, 9.443, 10.172], [0.486, 8.895, 5.882], [1.462, 2.424, 10.547], [7.951, 7.079, 11.07], [1.92, 6.02, 6.687], [4.563, 8.34, 8.32], [7.68, 1.722, 11.218], [1.916, 9.595, 5.438], [3.38, 4.326, 9.62], [0.292, 7.362, 5.313], [3.792, 7.94, 11.386], [6.624, 2.949, 11.323], [8.717, 0.44, 6.014], [3.476, 9.358, 5.888], [0.119, 4.393, 5.731], [10.071, 3.192, 6.725], [1.103, 1.042, 13.94], [9.642, 1.796, 6.012], [0.574, 0.648, 8.513], [2.603, 8.711, 12.285], [1.391, 8.022, 18.978], [5.835, 2.827, 12.738], [8.234, 5.179, 7.626], [8.17, 9.589, 11.78], [5.866, 0.78, 7.515], [6.635, 5.904, 23.191], [10.14, 0.373, 21.045], [4.886, 7.017, 22.9], [6.671, 6.988, 19.408], [6.633, 4.531, 24.663], [4.933, 4.227, 20.488], [1.387, 3.24, 24.291], [6.682, 8.416, 20.845], [3.136, 4.531, 24.662], [6.637, 0.415, 20.994], [8.386, 8.49, 24.287], [3.133, 1.616, 19.354], [1.388, 9.745, 22.704], [1.412, 2.726, 19.116], [8.439, 4.208, 20.64], [10.064, 3.633, 16.512], [3.134, 5.904, 23.189], [3.135, 9.781, 24.663], [10.136, 0.657, 23.187], [10.136, 4.533, 24.664], [3.136, 2.09, 24.718], [6.636, 7.34, 24.716], [1.343, 9.445, 20.536], [1.387, 4.495, 22.707], [10.182, 6.864, 19.449], [10.067, 5.619, 21.093], [6.713, 3.073, 20.487], [3.081, 8.364, 20.809], [10.17, 9.033, 16.888], [8.384, 4.495, 22.708], [8.386, 3.24, 24.291], [4.9, 0.345, 19.142], [10.136, 2.092, 24.715], [3.135, 7.34, 24.714], [4.886, 1.768, 22.901], [10.136, 7.343, 24.715], [2.721, 5.91, 17.225], [2.48, 8.82, 15.687], [9.66, 6.379, 17.302], [8.384, 9.745, 22.703], [1.101, 0.17, 18.843], [7.584, 0.459, 14.5], [7.835, 5.002, 15.865], [3.022, 0.379, 20.974], [8.385, 7.019, 22.9], [2.913, 1.04, 17.316], [5.833, 1.323, 16.818], [6.464, 1.671, 19.001], [2.298, 3.562, 15.616], [8.375, 5.592, 19.173], [10.194, 1.652, 19.455], [6.635, 0.654, 23.19], [3.203, 3.114, 20.86], [3.294, 5.644, 20.936], [10.135, 9.783, 24.657], [1.387, 8.49, 24.287], [4.885, 9.742, 22.706], [1.387, 1.772, 22.9], [8.352, 9.643, 20.553], [1.411, 4.136, 20.64], [4.887, 4.493, 22.705], [6.636, 2.09, 24.717], [6.636, 9.781, 24.662], [4.886, 8.488, 24.289], [1.298, 5.553, 19.272], [8.385, 1.771, 22.899], [3.135, 0.654, 23.191], [1.433, 10.239, 16.504], [1.385, 7.02, 22.899], [4.891, 9.469, 20.597], [10.135, 5.905, 23.191], [4.887, 3.239, 24.289], [10.128, 8.366, 20.842], [7.455, 9.566, 16.866], [4.982, 1.172, 14.437], [2.444, 6.221, 14.392], [3.879, 7.954, 14.475], [3.048, 5.188, 15.685], [8.451, 8.184, 19.011], [3.834, 2.031, 15.869], [7.03, 3.639, 17.68], [6.472, 10.492, 15.672], [5.146, 5.492, 18.803], [9.094, 3.257, 18.826], [0.162, 0.666, 15.212], [10.154, 3.028, 21.004], [6.598, 5.614, 21.033], [5.353, 9.167, 15.146], [6.943, 6.98, 17.33], [8.7, 8.017, 16.75], [4.859, 7.991, 19.112], [4.646, 3.964, 15.894], [4.696, 2.848, 18.887], [4.692, 6.389, 15.517], [8.498, 7.733, 15.115], [8.357, 0.666, 19.082], [5.998, 5.222, 16.828], [3.076, 6.889, 19.323], [2.494, 0.848, 14.795], [8.844, 4.496, 17.28]]}, "structure_after_r2SCAN": {"cell_angstrom": [10.5, 10.5, 30.0], "elements": "O O Si O O O O O O Si Si Si Si O O Si O Si O O O Si Si O O Si O O Si O O O O Si O Si Si O O Si O O O O O O O O Si O O O Si O O O O Si Si Si Si O Si Si O O O O O Si O O Hf O O Hf O Hf Hf O O O Hf Hf O O Hf O Hf O Hf O O O Hf O Hf O O O O O Hf O O O O O O O O O O O O O O O O Hf O O Hf Hf O O O Hf O O Hf Hf O O O Hf O O Hf Hf O Hf Hf Hf O O O O Zr Mo O Zr O Mo O O O O O O O Mo O O O O O O Zr Zr O Mo", "tags": "1100100101001000111011101110101010011110011010010110010101100001001110102121212121212111222222121111122122221112111121111112112222112222122121221111111111111111111111111111", "positions_angstrom": [[1.183, 2.494, 13.093], [4.347, 8.542, 9.938], [0.344, 5.976, 6.209], [9.718, 9.804, 5.398], [3.077, 1.912, 8.649], [4.152, 6.838, 7.896], [7.251, 0.693, 5.282], [7.509, 4.272, 11.202], [0.529, 8.757, 7.517], [7.139, 0.155, 11.257], [0.458, 9.596, 8.889], [3.5, 6.407, 6.469], [3.826, 5.137, 10.912], [6.832, 5.11, 6.759], [0.654, 3.058, 7.941], [5.507, 4.121, 6.628], [6.842, 10.283, 9.732], [8.985, 8.36, 11.028], [7.662, 5.647, 9.045], [6.113, 8.684, 7.902], [0.816, -0.002, 12.605], [4.237, 2.944, 9.186], [7.112, 5.719, 10.56], [4.323, 5.068, 6.012], [10.391, 8.136, 11.85], [1.138, 9.184, 11.738], [3.12, 4.153, 12.067], [5.189, 3.599, 8.136], [1.438, 2.015, 8.926], [5.562, 2.706, 5.756], [5.447, 5.605, 10.778], [8.28, 10.356, 7.485], [5.708, 0.19, 12.027], [6.818, 10.139, 8.169], [4.544, 0.043, 5.366], [2.272, 2.729, 11.906], [4.937, 1.424, 12.742], [4.8, 7.725, 12.56], [9.538, 8.984, 9.592], [5.759, 1.071, 5.919], [3.595, 9.379, 7.516], [3.039, 6.528, 10.933], [5.394, 2.531, 10.268], [9.48, 6.137, 7.139], [3.449, 1.597, 12.1], [8.721, 3.647, 7.49], [3.735, 7.748, 5.507], [1.482, 9.402, 10.142], [0.486, 8.895, 5.882], [1.437, 2.455, 10.507], [7.967, 7.044, 11.064], [1.92, 6.02, 6.687], [4.563, 8.34, 8.32], [7.715, 1.678, 11.237], [1.916, 9.595, 5.438], [3.398, 4.258, 9.638], [0.292, 7.362, 5.313], [3.788, 7.916, 11.338], [6.655, 2.905, 11.293], [8.717, 0.44, 6.014], [3.476, 9.358, 5.888], [0.119, 4.393, 5.731], [10.071, 3.192, 6.725], [1.048, 1.042, 13.851], [9.642, 1.796, 6.012], [0.574, 0.648, 8.513], [2.602, 8.672, 12.256], [1.383, 7.995, 18.735], [5.817, 2.804, 12.678], [8.234, 5.179, 7.626], [8.162, 9.541, 11.791], [5.866, 0.78, 7.515], [6.629, 5.87, 22.946], [10.138, 0.34, 20.804], [4.88, 6.983, 22.655], [6.68, 6.96, 19.158], [6.628, 4.497, 24.418], [4.944, 4.212, 20.257], [1.382, 3.206, 24.046], [6.683, 8.386, 20.598], [3.131, 4.497, 24.417], [6.642, 0.384, 20.749], [8.38, 8.456, 24.042], [3.164, 1.608, 19.17], [1.383, 9.711, 22.459], [1.418, 2.668, 18.912], [8.441, 4.195, 20.399], [10.049, 3.571, 16.203], [3.129, 5.87, 22.944], [3.13, 9.747, 24.418], [10.13, 0.623, 22.942], [10.13, 4.499, 24.419], [3.13, 2.056, 24.473], [6.63, 7.306, 24.471], [1.326, 9.409, 20.3], [1.382, 4.461, 22.462], [10.175, 6.837, 19.197], [10.057, 5.588, 20.838], [6.724, 3.059, 20.238], [3.069, 8.33, 20.566], [10.175, 8.928, 16.639], [8.378, 4.461, 22.463], [8.38, 3.206, 24.046], [4.893, 0.318, 18.944], [10.13, 2.058, 24.47], [3.129, 7.306, 24.469], [4.88, 1.734, 22.656], [10.13, 7.309, 24.47], [2.762, 5.879, 17.048], [2.492, 8.798, 15.594], [9.687, 6.325, 17.058], [8.378, 9.711, 22.458], [1.005, 0.101, 18.581], [7.528, 0.529, 14.281], [7.837, 4.945, 15.624], [2.99, 0.34, 20.742], [8.38, 6.985, 22.654], [2.898, 0.992, 17.174], [5.825, 1.266, 16.651], [6.467, 1.639, 18.779], [2.304, 3.528, 15.475], [8.353, 5.572, 18.916], [10.18, 1.624, 19.222], [6.63, 0.62, 22.946], [3.21, 3.097, 20.644], [3.307, 5.618, 20.681], [10.129, 9.749, 24.412], [1.381, 8.456, 24.042], [4.88, 9.708, 22.461], [1.382, 1.738, 22.655], [8.348, 9.61, 20.307], [1.399, 4.098, 20.405], [4.881, 4.459, 22.46], [6.631, 2.056, 24.472], [6.631, 9.747, 24.417], [4.88, 8.454, 24.044], [1.29, 5.518, 19.042], [8.38, 1.737, 22.654], [3.13, 0.62, 22.946], [1.389, 10.198, 16.38], [1.38, 6.986, 22.654], [4.883, 9.413, 20.363], [10.129, 5.871, 22.946], [4.881, 3.205, 24.044], [10.122, 8.326, 20.603], [7.533, 9.547, 16.601], [4.916, 1.116, 14.32], [2.454, 6.21, 14.236], [3.863, 7.934, 14.374], [3.074, 5.154, 15.505], [8.452, 8.165, 18.766], [3.79, 2.005, 15.744], [7.08, 3.547, 17.432], [6.48, 10.478, 15.48], [5.209, 5.441, 18.558], [9.165, 3.286, 18.588], [0.1, 0.664, 15.111], [10.138, 2.99, 20.78], [6.6, 5.597, 20.797], [5.384, 9.139, 14.974], [6.97, 6.949, 17.066], [8.695, 7.937, 16.477], [4.86, 7.952, 18.87], [4.654, 3.918, 15.671], [4.699, 2.831, 18.651], [4.71, 6.349, 15.352], [8.529, 7.668, 14.836], [8.35, 0.66, 18.838], [6.025, 5.14, 16.605], [3.062, 6.86, 19.078], [2.446, 0.821, 14.676], [8.876, 4.442, 17.02]]}, "run_times": ["melt and quench of 2 cells with the learned potential PET-MAD, 64 runs (172 atoms): 2,144 to 6,633 s each on 4 vCPUs (AMD EPYC, Intel Xeon).", "r²SCAN relaxation, 127 runs (172 atoms): 118 to 975 s each on 16 vCPUs (AMD EPYC, Intel Xeon).", "HSE06 single point, 4 runs (172 atoms): 532 to 841 s each on 16 vCPUs (AMD EPYC)."]}